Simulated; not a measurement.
{"formula": "Ta6VPt", "space_group": "Pm-3", "property": "electric field gradients and quadrupole couplings", "method": {"name": "r²SCAN", "program": "dft", "known_error": "In our tests on 74 crystals, none a known magnet or with a U, 83 quadrupole couplings lay typically 10% from the measured ones, but small ones can be far off, and in four salts with nearly degenerate d orbitals Fe's Mössbauer splittings were mostly 1.6 to 3 times too large."}, "notes": ["The gradients are for atoms at rest. Vzz is the tensor's principal value of largest size. A coupling is the size of eQVzz/h, for the isotope's tabulated quadrupole moment Q (Stone, IAEA, INDC(NDS)-0833, 2021).", "Spin–orbit coupling is left out, which can move the gradients at and beside Ta and Pt. In our tests it moved some heavy elements' by next to nothing, and Bi's in Bi₂Se₃ by over half.", "The remaining notes are on the crystal's structure and ground state.", "r²SCAN can give a metal moments that are too large, or that the real one lacks, and can choose the wrong order."], "caution": "Some of these results are doubtful; see the notes after them.", "values": {"sites": {"Ta": {"Vzz_1e21_V_per_m2": 20.8, "asymmetry": 0.38, "Vzz_axis": "along ⟨100⟩ (towards a neighbouring Ta)", "isotope": "181Ta", "quadrupole_coupling_size_MHz": 1590, "highest_NQR_line_MHz": 336}, "V": {"Vzz_1e21_V_per_m2": null}, "Pt": {"Vzz_1e21_V_per_m2": null}}}, "structure": {"cell": {"a": 5.163}, "sites": [["Ta", "6f", 0.2486, 0, 0.5], ["V", "1a", 0, 0, 0], ["Pt", "1b", 0.5, 0.5, 0.5]], "relaxed_in": "r²SCAN", "starting_structure": "a calculated one from the Alexandria database"}, "ground_state": {"method": "r²SCAN", "program": "dft", "energy_above_hull_meV_per_atom": 16, "magnetic_order": "antiferromagnetic", "kind_of_order_is_decided_in_this_method": false}, "notes_on_the_results": {"notes": ["In 10²¹ V/m², Vzz comes out as +0.09 (asymmetry 0.97) at V. That isn't given as a value, since it changes much with the k-points.", "In 10²¹ V/m², Vzz comes out as −0.44 (asymmetry 0.73) at Pt. That isn't given as a value, since this run lacks the harder PAW data that we use for that element.", "By Löwdin's projections, Ta's d orbitals hold 4.14 electrons, and dxy + dx²−y² − (dxz + dyz)/2 − dz² is −0.31, with z along the axis of Vzz. These counts move charge from anions to cations, so they compare only between sites with like neighbours, and to about 0.03 electron. A positive imbalance makes Vzz more positive, but uneven p orbitals, which aren't counted, often outweigh it.", "The gradients are those of the magnetic state, whose order, uneven filling of the orbitals or slight distortion can give a site a gradient or an asymmetry that the structure's symmetry forbids. Where it makes a site's atoms differ, the largest is given. Vzz runs from +19.7 to +20.8 at Ta. An NQR line leaves out the hyperfine field of that order, which would split it.", "Where the asymmetry is near 1, Vzz's sign and axis say little.", "The remaining notes are on the crystal's structure and ground state.", "The magnetic order is undecided, since the lowest states are too close to rank with confidence."]}, "run_times": {"this_property": ["r²SCAN single point with electric field gradients, 2 runs (16 atoms, spin-polarised): 37 s (320 k-points) and 59 s (648 k-points) on 16 vCPUs (AMD EPYC).", "r²SCAN single point (16 atoms, 432 k-points, spin-polarised): 67 s on 16 vCPUs (AMD EPYC).", "Together these used 43 vCPU-minutes."]}}